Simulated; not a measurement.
{"formula": "NiPt5", "space_group": "C2/m", "property": "plasma frequency and Fermi velocity", "method": {"name": "r²SCAN", "program": "The DFT code and BoltzTraP2 26.3.1", "known_error": "In our tests on 28 metals, its plasma frequencies missed the measured ones by 13% in the median and were mostly too high, most of all in the magnets Fe and FeSn, at 1.7 and 2.6 times the measured."}, "notes": ["BoltzTraP2 interpolated the bands from 14756 irreducible k-points. The sums over the Fermi surface are at 300 K, without spin–orbit coupling. The plasma frequency is Drude's, unscreened. All electrons are taken to have one mean free path λ, which isn't calculated. Correlations that make electrons heavier are left out.", "These are the figures of the magnetic order that is given, and can change much with that order.", "The remaining notes are on the crystal's structure and ground state.", "r²SCAN can give a metal moments that are too large, or that the real one lacks, and can choose the wrong order."], "caution": "The crystal's structure or ground state is in some doubt; see the notes after the results.", "structure": {"cell": {"a": 4.778, "b": 8.291, "c": 4.737, "beta": 109.5}, "sites": [["Ni", "2a", 0, 0, 0], ["Pt", "2d", 0, 0.5, 0.5], ["Pt", "4g", 0, 0.334, 0], ["Pt", "4h", 0, 0.1634, 0.5]], "relaxed_in": "r²SCAN", "starting_structure": "a calculated one from the Alexandria database"}, "values": {"plasma_frequency_eV": 5.8, "rms_fermi_velocity_1e5_m_per_s": 4.18, "resistivity_times_mean_free_path_1e-16_ohm_m2": 7.37, "lowest_plasma_frequency_eV": 5.11, "highest_plasma_frequency_eV": 6.19, "resistivity_times_mean_free_path_along_best_axis_1e-16_ohm_m2": 6.71, "resistivity_times_mean_free_path_along_worst_axis_1e-16_ohm_m2": 8.37, "spin_polarisation_of_current_percent": 0}, "ground_state": {"method": "r²SCAN", "program": "dft", "energy_above_hull_meV_per_atom": 21, "magnetic_order": "ferromagnetic"}, "notes_on_the_results": {"notes": ["The plasma frequency is 6.19 eV at 7° from the normal to the bc plane, 6.03 along b and 5.11 at 7° from c, with a root mean square of 5.80.", "The resistivity times λ is 6.71 × 10⁻¹⁶ Ω m² at 8° from the normal to the bc plane, 7.23 along b and 8.37 at 8° from c, with a harmonic mean of 7.37.", "The mean plasma frequency is 4.10 eV for the majority spin and 4.10 eV for the minority spin, which add in squares. In these sums the two spins have 0.41 and 0.67 states per eV and atom, with root-mean-square velocities of 4.80 and 3.75 × 10⁵ m/s. With one relaxation time, the current's spin polarisation is 0%.", "The remaining notes are on the crystal's structure and ground state.", "Another structure of this formula, one from Alexandria in space group Cmmm, lies 21 meV per atom below the crystal."]}, "run_times": {"this_property": ["r²SCAN single point with band energies, 41 runs (6 atoms, 972 k-points, spin-polarised): from 17 s (bands at 320 k-points) to 48 s (bands at 641 k-points) on 16 vCPUs, summing to 22 min.", "BoltzTraP2, band interpolation and Boltzmann transport, 3 runs (6 atoms): from 25 s (17 bands, 256 irreducible k-points) to 49 s (18 bands, 1,686 irreducible k-points) on 4 vCPUs (AMD EPYC), summing to 1.7 min.", "BoltzTraP2, band interpolation and Boltzmann transport, 2 runs (6 atoms, 18 bands): 70 s (4,906 irreducible k-points) and 12 min (14,756 irreducible k-points) on 32 vCPUs (AMD EPYC).", "Together these used 13 vCPU-hours."]}}